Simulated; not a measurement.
{"formula": "SrNiRuO6", "space_group": "C2", "property": "effective masses", "method": {"name": "r²SCAN+U without spin–orbit coupling or phonons, as the bare bands' conductivity masses, averaged over each edge's carriers at 300 K", "program": "The DFT code and BoltzTraP2 26.3.1"}, "notes": ["A carrier's mass is the harmonic mean over directions.", "The distance to the next band is the least at one k-point, among the states within 0.1 eV of the edge.", "A density-of-states mass is that of one band with both spins which would hold as many carriers.", "The moments are held in their order, which a real crystal may have lost at 300 K. Another order, even of nearly the same energy, can halve or double a heavy mass.", "These masses can depend strongly on the U, and with the same U two codes differed by a quarter in one of our tests. Real carriers in such a crystal may hop as small polarons, which are left out.", "Coordinates of k are in the reciprocal axes of the conventional cell.", "The remaining notes are on the crystal's structure and ground state.", "r²SCAN+U can choose the wrong magnetic order, or give one to a crystal that really has none."], "caution": "Some of these results are doubtful; see the notes after them.", "values": {"electron_mass_mₑ": 5.3, "electron_masses_by_direction_mₑ": {"along b": 2.5, "at 8° from the normal to the bc plane": 7.8, "at 8° from c": 35}, "electron_density_of_states_mass_mₑ": 6.1, "effective_density_of_conduction_states_at_300_K_per_cm3": 3.7e+20, "conduction_bottom_at": "Γ", "distance_to_the_next_conduction_band_of_its_spin_eV": 0.95, "distance_to_the_conduction_bottom_of_the_other_spin_eV": 0.42, "hole_mass_mₑ": 4.0, "hole_masses_by_direction_mₑ": {"at 4° from a": 2.4, "along b": 4.7, "at 4° from the normal to the ab plane": 9.2}, "hole_density_of_states_mass_mₑ": 4.6, "effective_density_of_valence_states_at_300_K_per_cm3": 2.5e+20, "valence_top_at": "near k = (0.36, 0, −0.17)", "distance_to_the_next_valence_band_of_its_spin_eV": 0.23, "distance_to_the_valence_top_of_the_other_spin_eV": 0.69}, "structure": {"cell": {"a": 4.941, "b": 8.76, "c": 5.373, "beta": 91.28}, "sites": [["Sr", "2a", 0, 0, 0], ["Ni", "2b", 0, 0.3349, 0.5], ["Ru", "2b", 0, 0.6626, 0.5], ["O", "4c", 0.1197, 0.4965, 0.3062], ["O", "4c", 0.1898, 0.8134, 0.3028], ["O", "4c", 0.1877, 0.1983, 0.3045]], "relaxed_in": "r²SCAN+U (U = 2.4 eV on Ni)", "starting_structure": "a calculated one from the Alexandria database"}, "ground_state": {"method": "r²SCAN+U", "program": "dft", "energy_above_hull_meV_per_atom": 74, "magnetic_order": "ferromagnetic", "kind_of_order_is_decided_in_this_method": false}, "notes_on_the_results": {"notes": ["HSE06 puts the valence top near k = (0.38, 0.08, −0.1), so the holes' masses may differ from these.", "The gap of these bands, 0.20 eV, is well under HSE06's, 1.40, but HSE06 can overstate the gaps of such compounds, so either may be the nearer.", "The real crystal may be a metal, without these band edges.", "The remaining notes are on the crystal's structure and ground state.", "The magnetic order is undecided, since the lowest states are too close to rank with confidence.", "The crystal has moments on Ru, which has no U, and in our tests on such compounds so narrow a gap in r²SCAN+U was typically a seventh of HSE06's.", "The ground state leaves out spin–orbit coupling, which is strong on Ru, and can change or remove the moments, and with them the order and any gap."], "on_the_method": {"known_error": "We have no test on magnets or on bands as narrow as its electrons' and holes', whose masses depend strongly on the functional and the U, and whose real carriers often hop as small polarons."}}, "run_times": {"this_property": ["r²SCAN+U single point with band energies, 6 runs (9 atoms, 384 k-points, spin-polarised): from 22 s (bands at 140 k-points) to 49 s (bands at 320 k-points) on 16 vCPUs (AMD EPYC), summing to 3.0 min.", "BoltzTraP2, band interpolation and Boltzmann transport (9 atoms, 4 bands, 643 irreducible k-points): 9 s on 4 vCPUs (Intel Xeon).", "Together these used 49 vCPU-minutes."]}}